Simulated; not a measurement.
{"formula": "Rh4Cu5", "space_group": "I4/mmm", "property": "orbital make-up of the electronic states", "method": {"name": "r²SCAN, with Löwdin's projections of the states", "program": "our DFT code", "known_error": "In our tests on 61 crystals, our DFT code and VASP agreed within 0.05 eV on a centre and 1 point on a share nine times in ten, but another choice of orbitals often changes a share by 10 to 60% of itself, and typically moves a centre by 0.1 eV, or by 0.3 for an early metal's d and 0.7 for a metal's p."}, "notes": ["Our DFT code projects the states on free atoms' orbitals, made orthogonal by Löwdin's method, and our own script averages over energy, so counts and shares are approximate.", "A shell's centre is the mean energy of the middle 80% of its filled states, over all its element's atoms, and its marks are the means around their 10% and 90% points. Its count includes its share of the bonds, so a formally empty shell has one too.", "Energies are from the Fermi level, and states are counted down to −12 eV. A shell may have gaps between its marks, so its centre is a mean and needn't be a level. Weight in a distant band can pull a mark far out, and the centre too.", "Densities of states are of both spins, and are converged to about 5%, except beside narrow peaks and in dips. Those at the Fermi level are averaged over about 0.1 eV, so beside a steep edge they take in its tail.", "The rest of the states lies in shells that aren't named, such as most elements' outer s, or in no orbital, as between the atoms. Most metals' empty p shells aren't projected on, so their neighbours' counts and shares take in part of that weight."], "caution": "The crystal's structure or ground state is in some doubt; see the notes after the results.", "structure": {"cell": {"a": 7.751, "c": 3.779}, "sites": [["Rh", "8i", 0.331, 0, 0], ["Cu", "2a", 0, 0, 0], ["Cu", "8h", 0.3363, 0.3363, 0]], "relaxed_in": "r²SCAN", "starting_structure": "a calculated one from the Alexandria database"}, "values": {"filled_shells": {"Rh 4d": {"electrons_per_atom": 8.4, "centre_eV": -2.71, "lower_mark_eV": -5.1, "upper_mark_eV": -0.5}, "Cu 3d": {"electrons_per_atom": 9.7, "centre_eV": -2.74, "lower_mark_eV": -4.3, "upper_mark_eV": -1.3}}, "states_at_the_fermi_level_per_eV_per_atom": 1.09, "mean_states_per_eV_per_atom_in_ranges_from_the_fermi_level": {"−1.5 to 0 eV": 1.32, "−0.3 to 0 eV": 0.96, "0 to 0.3 eV": 1.09, "0 to 1.5 eV": 0.51}, "shares_at_the_fermi_level_percent": {"Rh 4d": 75, "Cu 3d": 17, "the rest": 8}, "states_at_the_fermi_level_per_eV_per_atom_of_its_element": {"Rh 4d": 1.83, "Cu 3d": 0.33}}, "ground_state": {"method": "r²SCAN", "program": "our DFT code", "energy_above_hull_meV_per_atom": 68, "magnetic_order": "ferromagnetic", "kind_of_order_is_decided_in_this_method": false}, "notes_on_the_results": {"notes": ["Within 1.5 eV of the Fermi level the density of states, per eV and atom and averaged over about 0.1 eV, is highest (1.95) at the lower end of that range. Within 1.5 eV of the Fermi level it is lowest (0.26) at +1.20 eV.", "The remaining notes are on the crystal's structure and ground state.", "The magnetic order is undecided, since the lowest states are too close to rank with confidence. DFT often gives a metal weak moments that the real one lacks, so this one's may not be real."]}, "run_times": {"this_property": ["Our DFT code, r²SCAN single point with density of states (9 atoms, 11×11×11 k-mesh, 19×19×19 k-mesh for the density of states, spin-polarised): 2.3 min on 16 vCPUs (Intel Xeon)."]}}